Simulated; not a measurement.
{"formula": "Rb2MnHf2Se6", "space_group": "C2/m", "property": "magnetic ground state among collinear orders", "method": {"name": "r²SCAN+rVV10", "program": "dft", "known_error": "On insulators without a U in our tests, it told rightly whether a magnet has a net moment or is an antiferromagnet in 124 of 135, missed measured ordered moments by 0.4 μB on average, and gave an order to 9 of 22 that really have none. Its competing phases and elements may have used any of our builds. Put on one zero, their energies agreed within 0.13 meV per atom in nine of ten, but about one magnetic run in fifty ended in another state."}, "notes": ["The moments are spins alone, and a site's is that within a sphere whose radius is about 0.4 of its atom's shortest bond.", "The values with spin–orbit coupling rest on a further run, with no atom moved and the spins started along c. All the others leave it out.", "Without a U, the gap in r²SCAN+rVV10 of a compound with moments on an open d shell can be several times too narrow.", "The nearest spins form triangles, whose three spins can't all be opposed. So a non-collinear order, which this search leaves out, may be lower."], "caution": "Some of these results are doubtful; see the notes after them.", "values": {"magnetic_order": "antiferromagnetic", "kind_of_order_is_decided_in_this_method": true, "net_moment_μB_per_formula_unit": 0.0, "site_moments_μB": {"Mn": [4.42, -4.42]}, "with_spin_orbit": {"sizes_of_spin_moments_μB": {"Mn": 4.42}}, "without_it_on_the_same_k_points": {"sizes_of_spin_moments_μB": {"Mn": 4.42}}, "list_of_orders": [{"order": "the ground state's order (spins opposed in 2/3 of the Mn–Mn pairs at 6.70 Å and none at 8.34 Å)", "energy_meV_per_magnetic_atom": -3.8}, {"order": "spins opposed in 2/3 of the Mn–Mn pairs at 6.70 Å and all at 8.34 Å", "energy_meV_per_magnetic_atom": -3.8}, {"order": "spins opposed in none of the Mn–Mn pairs at 6.70 Å and all at 8.34 Å", "energy_meV_per_magnetic_atom": 0.0}, {"order": "parallel spins", "energy_meV_per_magnetic_atom": 0}]}, "structure": {"cell": {"a": 6.711, "b": 11.601, "c": 8.344, "beta": 105.1}, "sites": [["Rb", "4g", 0, 0.1642, 0], ["Mn", "2c", 0, 0, 0.5], ["Hf", "4h", 0, 0.333, 0.5], ["Se", "4i", 0.2826, 0, 0.3122], ["Se", "8j", 0.231, 0.1687, 0.6865]], "relaxed_in": "r²SCAN+rVV10", "starting_structure": "a calculated one from the Alexandria database"}, "ground_state": {"method": "r²SCAN+rVV10", "program": "dft", "energy_above_hull_meV_per_atom": 0}, "notes_on_the_results": {"notes": ["By their coarse meshes of k-points, the list's energies can be several meV off.", "Spins are opposed in 2/3 of the Mn–Mn pairs at 6.70 Å and in none at 8.34 Å. The spins form alternating (110) layers, 5.7 Å apart. With its spins parallel, the net moment is 5.00 μB per formula unit, which counts the spin outside the spheres too.", "This is the lowest state found from six collinear starts. The list's distances and energies, per Mn, are from rougher runs with fewer k-points, on the structure relaxed from parallel spins. With the full k-points, and relaxed only where that promised a gain, this state lies 1.7 meV per Mn below parallel spins. Relaxing this order promised next to no gain, so its structure is the one to which the parallel start relaxed."]}}